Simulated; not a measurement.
{"material": "amorphous SiO₂/largely crystalline HfO₂ with an oxide layer of 50% Be and 50% Cs", "family": "dipole layers between amorphous silica and largely crystalline hafnia", "design": {"dopant": "Cs", "codopant": "Be", "share": 50}, "added_cations_1e14_per_cm2": {"Be": 3.63, "Cs": 3.63}, "method": "Learned potentials made this structure. NEP89 quenched the two films, and PET-MAD relaxed them, and then, with every mass set to 25 u, melted the middle of the stack at 5000 K, held it at 3200 K for 4.5 ps, cooled it to 1400 K in 9 ps and then to 100 K, and relaxed it. r²SCAN at 500 eV (PAW, Γ point, dipole correction) then relaxed it for up to 12 steps, towards 0.12 eV/Å. Atoms tagged 0 stayed where the potentials put them, and those tagged 2 moved as one body. The undoped stacks' and crystalline oxides' values were calculated beforehand in the DFT code, with the same PAW files. A threshold shift is the vacuum step of a blank, which is the same stack with a layer of HfO₂, less this stack's.", "check_against_measurements": "This method missed its check: for six elements, differences between mean shifts were 0.32 V off, where 0.25 was allowed and predicting no change gives 0.44. That supports a large change's direction, and not its size. The other quantities are unchecked. No measured shift was compared for Be. No measured shift was compared for Cs.", "limits": "There is no silicon channel, gate metal or fixed charge, and the layer was put at the interface by hand. The potentials have no explicit long-range electrostatics. PET-MAD's energies favour large dipoles more than r²SCAN's do, so it probably exaggerates differences between layers. The slab's free faces can set its gap. The melt's height is fixed by an assumed volume for each oxide, which the added thickness mostly repeats.", "note": "This is one small glass. Its step scatters from glass to glass by 0.6 to 1.2 V, depending on the layer, so only the mean of many is a prediction. A state's shares are as the DFT code divides it among the atoms, and another division would give other shares.", "zero_of_the_shifts": "The blank only adds HfO₂ to HfO₂, which should shift nothing, yet its vacuum step lies 0.26 ± 0.05 V from that of the stack with no layer, for an unknown cause. So the zero of these shifts is unsure by about that much, and those from the blank were mostly more negative than the measured ones.", "threshold_shift_of_all_cells_V": {"mean": -1.373, "standard_error": 0.101, "cells": 124, "mean_from_the_stack_with_no_layer": -1.105}, "r2SCAN": {"vacuum_step_hafnia_less_silica_eV": -0.441, "slab_gap_eV": 4.113, "highest_filled_state_shares": {"O": 0.94, "Si": 0.0, "Hf": 0.05, "Cs": 0.01, "Be": 0.0}, "lowest_empty_state_shares": {"O": 0.45, "Si": 0.02, "Hf": 0.52, "Cs": 0.01, "Be": 0.0}, "threshold_shift_V": -1.185, "largest_force_left_eV_per_angstrom": 0.093, "dopants": {"Be": {"effective_coordination_number": 3.6, "oxygen_bond_angstrom": 1.614, "share_of_its_oxygens_on_Si": 0.5, "share_of_its_oxygens_on_Hf": 0.71}, "Cs": {"effective_coordination_number": 5.38, "oxygen_bond_angstrom": 3.091, "share_of_its_oxygens_on_Si": 0.6, "share_of_its_oxygens_on_Hf": 0.65}}, "Si_O_Si_bridges": 42, "oxygens_on_one_Si": 12, "O_O_bonds": 0}, "structure_from_the_learned_potentials": {"cell_angstrom": [10.5, 10.5, 29.0], "elements": "O Si O O O O O O O O O O O Si Si Si O O Si Si O O O O Si Si O Si Si O Si O Si O O O O Si O Si Si O O O Si O O O O O Si O O O O O O O Si O Si O Si O O Si Si Si Si O O O O Hf O O O Hf O O O Hf O O Hf O O Hf Hf O O Hf O O O O Hf O O O O Hf Hf O Hf O Hf Hf O Hf O O O Hf O O Hf O O Hf O O O Hf Hf O Hf O O O O Hf Hf O O Hf O O O O O Hf O O O O O O Cs Cs Be O Be Cs O Cs Be Be", "tags": "10011000111011110011001000001110011011000111110101101001111000011100110012112122211122112221111112212122222121121222112122112111221221122111222111111111111111", "positions_angstrom": [[4.033, 7.084, 12.796], [8.002, 7.991, 6.027], [7.133, 3.147, 7.398], [7.848, 6.565, 9.52], [8.997, 4.535, 14.941], [8.863, 3.274, 5.49], [6.727, 7.056, 5.64], [1.797, 2.548, 8.477], [0.22, 8.144, 16.56], [10.216, 3.326, 17.515], [2.964, 2.565, 12.157], [3.029, 1.208, 6.563], [0.894, 8.927, 14.272], [4.407, 5.763, 13.692], [1.324, 2.978, 17.431], [1.894, 3.625, 11.46], [7.755, 9.486, 5.365], [6.931, 1.698, 5.141], [4.413, 2.899, 12.863], [3.262, 7.89, 11.618], [6.109, 5.636, 7.773], [7.339, 0.576, 7.501], [10.324, 0.687, 9.842], [2.779, 5.827, 8.378], [5.842, 5.8, 6.186], [6.678, 1.872, 8.268], [9.803, 2.257, 7.945], [6.895, 0.259, 5.942], [4.999, 9.318, 9.464], [0.635, 2.947, 10.626], [1.231, 7.77, 15.407], [10.271, 7.116, 8.158], [10.006, 3.238, 6.627], [10.137, 9.78, 12.134], [5.642, 1.917, 12.149], [5.298, 10.439, 5.945], [5.045, 5.882, 10.029], [6.574, 1.189, 10.979], [10.113, 4.796, 7.073], [2.876, 5.554, 6.779], [8.895, 7.682, 8.816], [6.994, 2.248, 9.809], [4.886, 4.505, 12.726], [5.82, 0.044, 10.121], [9.375, 10.237, 10.767], [2.158, 8.943, 12.104], [8.03, 8.326, 7.611], [2.955, 4.254, 10.397], [1.516, 6.285, 6.194], [5.462, 6.278, 14.824], [0.674, 8.654, 12.681], [4.183, 9.732, 8.11], [8.017, 0.486, 11.383], [0.881, 2.665, 5.978], [4.234, 6.1, 6.055], [9.102, 8.857, 9.931], [2.602, 6.795, 10.663], [4.227, 8.82, 10.764], [3.408, 5.667, 9.844], [3.01, 3.944, 6.585], [10.464, 6.344, 6.734], [6.355, 4.455, 5.37], [4.367, 0.51, 7.148], [1.286, 4.642, 12.524], [3.217, 5.266, 14.67], [6.24, 6.522, 9.104], [2.219, 2.569, 6.897], [7.271, 3.165, 5.785], [0.377, 2.115, 9.231], [5.873, 8.079, 8.954], [9.401, 7.14, 5.728], [5.075, 1.674, 8.051], [7.599, 1.752, 20.259], [9.171, 10.001, 23.431], [3.942, 10.083, 19.701], [0.646, 7.244, 20.134], [5.67, 8.538, 22.038], [9.321, 6.258, 19.616], [2.171, 0.761, 21.851], [2.172, 3.286, 22.04], [7.421, 0.795, 23.807], [6.767, 8.034, 18.186], [2.081, 3.948, 18.48], [1.974, 1.556, 17.831], [7.42, 7.419, 22.328], [3.919, 6.046, 23.799], [4.913, 8.337, 17.357], [4.028, 3.133, 18.457], [2.171, 10.003, 23.433], [3.922, 8.854, 23.859], [9.169, 0.755, 21.848], [5.615, 0.95, 19.605], [5.909, 3.314, 19.088], [0.754, 6.292, 14.76], [1.708, 9.317, 18.547], [7.336, 7.044, 20.034], [9.384, 3.011, 19.463], [3.921, 0.795, 23.803], [2.171, 8.536, 22.04], [3.757, 1.976, 20.198], [5.672, 6.012, 21.846], [2.153, 5.599, 19.754], [3.921, 2.17, 22.332], [9.171, 3.281, 22.043], [5.671, 4.755, 23.428], [7.418, 3.605, 23.858], [3.919, 7.422, 22.33], [10.327, 4.989, 16.08], [7.42, 8.853, 23.855], [3.434, 8.398, 18.725], [4.938, 1.388, 17.816], [0.422, 3.602, 23.858], [9.342, 8.466, 18.85], [5.672, 10.004, 23.431], [9.172, 8.532, 22.04], [0.418, 6.043, 23.808], [8.853, 10.42, 19.845], [4.003, 4.72, 19.877], [9.174, 6.005, 21.847], [1.983, 0.558, 19.728], [2.165, 6.01, 21.849], [3.921, 3.605, 23.857], [0.148, 4.745, 19.854], [4.172, 6.295, 16.479], [0.42, 7.416, 22.333], [7.942, 8.172, 16.708], [6.018, 5.194, 19.804], [2.715, 6.519, 18.022], [0.421, 8.852, 23.859], [7.42, 6.046, 23.799], [9.48, 6.12, 17.575], [2.17, 4.754, 23.431], [7.42, 2.168, 22.333], [3.739, 7.26, 20.271], [5.81, 6.103, 18.021], [0.421, 2.167, 22.332], [5.671, 3.288, 22.037], [9.24, 1.162, 18.455], [6.881, 9.831, 19.231], [0.5, 2.091, 20.255], [5.673, 0.762, 21.851], [9.171, 4.753, 23.431], [0.419, 0.793, 23.803], [8.057, 4.578, 19.629], [4.114, 4.233, 16.718], [1.613, 3.522, 15.914], [0.217, 7.15, 12.416], [0.294, 9.972, 20.305], [9.641, 0.35, 15.692], [7.852, 6.546, 13.055], [0.806, 5.92, 13.149], [4.17, 2.714, 14.447], [3.257, 3.81, 15.346], [6.822, 3.217, 16.094], [2.806, 7.73, 15.724], [3.822, 10.456, 15.323], [0.438, 8.692, 19.37], [9.392, 7.807, 17.258]]}, "structure_after_r2SCAN": {"cell_angstrom": [10.5, 10.5, 29.0], "elements": "O Si O O O O O O O O O O O Si Si Si O O Si Si O O O O Si Si O Si Si O Si O Si O O O O Si O Si Si O O O Si O O O O O Si O O O O O O O Si O Si O Si O O Si Si Si Si O O O O Hf O O O Hf O O O Hf O O Hf O O Hf Hf O O Hf O O O O Hf O O O O Hf Hf O Hf O Hf Hf O Hf O O O Hf O O Hf O O Hf O O O Hf Hf O Hf O O O O Hf Hf O O Hf O O O O O Hf O O O O O O Cs Cs Be O Be Cs O Cs Be Be", "tags": "10011000111011110011001000001110011011000111110101101001111000011100110012112122211122112221111112212122222121121222112122112111221221122111222111111111111111", "positions_angstrom": [[4.115, 6.84, 12.769], [8.002, 7.991, 6.027], [7.133, 3.147, 7.398], [7.845, 6.566, 9.517], [9.133, 3.996, 14.774], [8.863, 3.274, 5.49], [6.727, 7.056, 5.64], [1.797, 2.548, 8.477], [0.177, 7.739, 16.527], [10.248, 2.75, 17.354], [3.0, 2.38, 11.981], [3.029, 1.208, 6.563], [0.896, 8.636, 14.309], [4.445, 5.469, 13.633], [1.354, 2.413, 17.272], [1.941, 3.505, 11.39], [7.755, 9.486, 5.365], [6.931, 1.698, 5.141], [4.43, 2.642, 12.753], [3.366, 7.764, 11.658], [6.109, 5.636, 7.773], [7.339, 0.576, 7.501], [10.39, 0.62, 9.812], [2.779, 5.827, 8.378], [5.842, 5.8, 6.186], [6.678, 1.872, 8.268], [9.803, 2.257, 7.945], [6.895, 0.259, 5.942], [5.0, 9.261, 9.455], [0.62, 2.904, 10.597], [1.225, 7.415, 15.399], [10.271, 7.116, 8.158], [10.006, 3.238, 6.627], [10.282, 9.66, 12.107], [5.694, 1.704, 12.089], [5.298, 10.439, 5.945], [5.069, 5.819, 10.034], [6.668, 1.062, 10.936], [10.113, 4.796, 7.073], [2.876, 5.554, 6.779], [8.895, 7.682, 8.816], [7.046, 2.18, 9.806], [4.907, 4.239, 12.626], [5.937, -0.067, 10.04], [9.484, 10.165, 10.779], [2.275, 8.785, 12.23], [8.03, 8.326, 7.611], [2.973, 4.188, 10.333], [1.516, 6.285, 6.194], [5.523, 5.905, 14.758], [0.751, 8.479, 12.7], [4.183, 9.732, 8.11], [8.118, 0.404, 11.369], [0.881, 2.665, 5.978], [4.234, 6.1, 6.055], [9.145, 8.821, 9.93], [2.652, 6.756, 10.647], [4.313, 8.753, 10.815], [3.431, 5.613, 9.832], [3.01, 3.944, 6.585], [10.464, 6.344, 6.734], [6.355, 4.455, 5.37], [4.367, 0.51, 7.148], [1.374, 4.496, 12.484], [3.267, 4.899, 14.596], [6.241, 6.493, 9.11], [2.219, 2.569, 6.897], [7.271, 3.165, 5.785], [0.383, 2.074, 9.215], [5.818, 8.018, 8.882], [9.401, 7.14, 5.728], [5.075, 1.674, 8.051], [7.645, 1.142, 20.124], [9.197, 9.356, 23.302], [3.978, 9.501, 19.568], [0.679, 6.636, 20.0], [5.697, 7.893, 21.909], [9.349, 5.644, 19.486], [2.197, 0.116, 21.722], [2.198, 2.641, 21.91], [7.447, 0.15, 23.678], [6.796, 7.442, 18.106], [2.101, 3.364, 18.343], [2.017, 0.994, 17.668], [7.446, 6.774, 22.198], [3.945, 5.4, 23.67], [4.949, 7.754, 17.279], [4.045, 2.539, 18.315], [2.197, 9.358, 23.303], [3.948, 8.208, 23.73], [9.195, 0.11, 21.719], [5.65, 0.372, 19.466], [5.928, 2.692, 18.973], [0.742, 5.962, 14.696], [1.725, 8.732, 18.454], [7.357, 6.413, 19.928], [9.42, 2.404, 19.315], [3.947, 0.15, 23.673], [2.197, 7.891, 21.911], [3.769, 1.378, 20.053], [5.698, 5.367, 21.717], [2.184, 4.994, 19.625], [3.947, 1.525, 22.203], [9.197, 2.636, 21.914], [5.697, 4.11, 23.299], [7.444, 2.96, 23.728], [3.945, 6.777, 22.2], [10.433, 4.47, 15.937], [7.446, 8.208, 23.725], [3.451, 7.837, 18.624], [4.981, 0.803, 17.665], [0.448, 2.957, 23.728], [9.33, 7.84, 18.777], [5.698, 9.359, 23.302], [9.198, 7.887, 21.91], [0.444, 5.398, 23.678], [8.881, 9.811, 19.729], [4.033, 4.116, 19.733], [9.2, 5.36, 21.718], [1.989, -0.031, 19.597], [2.191, 5.365, 21.72], [3.948, 2.96, 23.728], [0.169, 4.134, 19.719], [4.203, 5.797, 16.42], [0.446, 6.771, 22.204], [7.94, 7.598, 16.608], [6.044, 4.578, 19.679], [2.736, 5.937, 17.897], [0.448, 8.207, 23.73], [7.446, 5.401, 23.67], [9.549, 5.564, 17.432], [2.196, 4.109, 23.302], [7.446, 1.523, 22.204], [3.756, 6.652, 20.136], [5.85, 5.507, 17.904], [0.447, 1.522, 22.202], [5.697, 2.642, 21.908], [9.294, 0.542, 18.328], [6.897, 9.24, 19.118], [0.531, 1.476, 20.119], [5.7, 0.116, 21.721], [9.197, 4.108, 23.302], [0.445, 0.148, 23.674], [8.087, 3.966, 19.439], [4.148, 3.72, 16.608], [1.673, 3.034, 15.779], [0.284, 6.992, 12.358], [0.31, 9.359, 20.199], [9.314, -0.231, 15.577], [7.936, 5.889, 12.923], [0.845, 5.748, 13.1], [4.175, 2.352, 14.306], [3.3, 3.388, 15.239], [6.865, 2.836, 15.993], [2.796, 7.334, 15.717], [3.903, 10.007, 15.222], [0.453, 8.091, 19.266], [9.387, 7.247, 17.18]]}, "run_times": ["melt and quench of 2 cells with the learned potential PET-MAD, 64 runs (158 atoms): 2,095 to 4,221 s each on 4 vCPUs (AMD EPYC, Intel Xeon).", "r²SCAN relaxation, 125 runs (158 atoms): 93 to 1,151 s each on 16 vCPUs (AMD EPYC, Intel Xeon).", "HSE06 single point, 4 runs (158 atoms): 336 to 896 s each on 16 vCPUs (AMD EPYC, Intel Xeon)."]}